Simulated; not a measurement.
{"material": "A monolayer of CuInP₂S₆, of CuInP₂S₆'s type, at +4% biaxial strain", "series": ["A monolayer of CuInP₂S₆: the biaxial strain changes"], "method": "Plane-wave PAW DFT in VASP, with static nuclei and a dipole correction, for a free-standing layer. It's relaxed in r²SCAN+rVV10 at 600 eV and 6×6 k-points, and everything is relaxed again in each of r²SCAN, PBEsol and LDA. The strain is from each method's own relaxed lattice (positive is tensile), and is held. No larger cell was tried, so an antipolar or other form could lie lower. HSE06 gives single points on the r²SCAN+rVV10 structures, at 450 eV and 3×3 k-points. Levels are generalised Kohn–Sham ones, on the mesh and the lines of symmetry, or for HSE06 on its mesh and at the main method's edges and valleys. Spin–orbit coupling is left out unless it's named, and starts with spin were tried in r²SCAN+rVV10. The layer's type of structure is assumed, and it may never have been made in that form. The polar form is tested by shaking it and relaxing it again without symmetry, in one cell. A reversal is the same in every cell, on the polar form's lattice. Its path is a climbing-image elastic band without symmetry, by way of the lowest of several forms that lie midway between the polarities. Any other of those that lies under that band's top gets a band too, and the lowest top, to within 1%, is the barrier. It's tested for a lower way beside it, by its curvatures or, if it's a midway form, by a shake. HSE06's barrier is only the highest of its energies at the summits and wells of r²SCAN+rVV10's path, and not its own saddle's. Real layers switch by nuclei and moving walls, so the barrier gives no coercive field or Curie temperature. The FFT grids are set by hand, so that compared runs share them, and VASP warns wherever one is under its accurate size.", "definitions": "The cell is hexagonal, with 10 atoms. The polar shift is the height of the mobile ion (Cu or Ag) over the middle of the chalcogens' two planes. The potential's step is the electrostatic potential in the vacuum above less that below, and so is positive where the dipole points up. An electron's vacuum level is that much higher below than above. The polarisation is the dipole per area, which is ε₀ times the step. The barrier is the top of the path over the polar form, with that form's lattice held.", "known_errors": ["Against measurements, r²SCAN+rVV10's mean absolute error, as a share of their mean, is 0.4% for lattice constants (16 values; 8% in changes between like cases, with 15 of 16 the right way; mark met); 21% for polar displacements in the types of NbOI₂ and CuInP₂S₆ (8 values, mostly too low; 33% in changes between like cases, with 5 of 5 the right way; mark missed); 5% for the metals' pairing in NbOI₂'s type (3 values, mostly too high; 16% in changes between like cases, with 3 of 3 the right way; mark met); and it's right on whether one cell is polar, antipolar or centred for 17 of 17 compounds (mark met). The marks are our own, and were set beforehand. Nearly all those measurements are of bulk crystals, and some at room temperature. They don't include the lattices of SnS, SnSe, GeS or GeSe, on which the methods differ far more.", "Polarisations and barriers weren't checked against measurements. In an early sample of these monolayers, r²SCAN+rVV10's barriers differ from the RPA's by 4.6% (4 cases, mostly above, and 8% at worst). A barrier depends steeply on the lattice. Repeats with other shakes and four times the search found no lower form, and moved the relaxed barriers by up to 0.2 meV a cell in SnS, GeSe and In₂Se₃, and 2.5 meV (0.9%) in CuInP₂S₆.", "In an early sample, Quantum ESPRESSO differs from VASP by 0.1% (2 cases, mostly below, and 0.8% at worst) in the polarisation, and 3.0% (2 cases, and 47% at worst) in the barrier. Each such percentage is the sum of the differences' sizes over the sum of the values'. A later case can differ by more than the sample's worst.", "Band edges and gaps weren't checked against measurements. These methods' gaps, HSE06's included, are usually under a free layer's quasiparticle gap."], "verdict": {"r²SCAN+rVV10": "The polar form is a local minimum.", "r²SCAN": "The polar form is a local minimum.", "PBEsol": "The polar form is a local minimum.", "LDA": "The polar form is a local minimum.", "methods_agree_on_whether_it_has_a_stable_polar_form": "yes"}, "form_relaxed_from_a_polar_start": {"r²SCAN+rVV10": {"lattice_A": [6.33], "thickness_A": 3.31, "polar_shift_A": 1.348}, "r²SCAN": {"lattice_A": [6.359], "thickness_A": 3.32, "polar_shift_A": 1.379}, "PBEsol": {"lattice_A": [6.29], "thickness_A": 3.32, "polar_shift_A": 1.358}, "LDA": {"lattice_A": [6.225], "thickness_A": 3.28, "polar_shift_A": 1.348}, "r²SCAN+rVV10_bonds_A": ["In: 3 S at 2.61, 3 S at 2.81", "Cu: 3 S at 2.26"], "tension_along_x_and_y_N_per_m": {"r²SCAN+rVV10": [3.13, 3.13], "r²SCAN": [2.99, 2.99], "PBEsol": [2.79, 2.79], "LDA": [3.07, 3.07]}, "polarisation_pC_per_m": {"r²SCAN+rVV10": 4.47, "r²SCAN": 4.61, "PBEsol": 4.03, "LDA": 3.86, "HSE06": 4.56}, "potential's_step_V": {"r²SCAN+rVV10": 0.504, "r²SCAN": 0.521, "PBEsol": 0.455, "LDA": 0.436, "HSE06": 0.515}, "gap_eV": {"r²SCAN+rVV10": 1.633, "r²SCAN": 1.592, "PBEsol": 1.3, "PBEsol with spin–orbit coupling": 1.294, "LDA": 1.359, "HSE06": 2.351}, "valence_and_conduction_edges_against_the_vacuum_above_eV": {"r²SCAN+rVV10": [-6.156, -4.523], "r²SCAN": [-6.156, -4.564], "PBEsol": [-5.945, -4.645], "PBEsol with spin–orbit coupling": [-5.938, -4.644], "LDA": [-6.13, -4.771], "HSE06": [-6.651, -4.301]}, "their_places": {"r²SCAN+rVV10": ["K", "Γ"], "PBEsol with spin–orbit coupling": ["K", "Γ"], "HSE06": ["K", "Γ"]}}, "other_forms'_energies_on_that_lattice_meV_per_cell": {"with no polar shift": {"r²SCAN+rVV10": 380.16, "r²SCAN": 434.92, "PBEsol": 354.17, "LDA": 326.38, "HSE06": 351.96}, "with the mobile ion in the middle plane, moved towards the other metal": {"r²SCAN+rVV10": 247.86, "r²SCAN": 274.17, "PBEsol": 214.65, "LDA": 217.6}, "with the mobile ion in the middle plane, moved towards the phosphorus": {"r²SCAN+rVV10": 304.57, "r²SCAN": 335.88, "PBEsol": 282.57, "LDA": 277.93}}, "reversal_with_the_lattice_held": {"barrier_meV_per_cell": {"r²SCAN+rVV10": 250.68, "r²SCAN": 274.17, "PBEsol": 252.21, "LDA": 259.19, "HSE06": 270.42}, "methods_agree_that_the_top_is_above_the_polar_form": "yes", "route": {"r²SCAN+rVV10": "By the form with the mobile ion in the middle plane, moved towards the other metal, with a top on each side of that.", "r²SCAN": "By the form with the mobile ion in the middle plane, moved towards the other metal, which is its top to within 0.5 meV.", "PBEsol": "By the form with the mobile ion in the middle plane, moved towards the other metal, with a top on each side of that.", "LDA": "By the form with the mobile ion in the middle plane, moved towards the other metal, with a top on each side of that."}, "r²SCAN+rVV10_path": {"note": "The second half is the first one's image.", "distance_over_all_atoms_A": [0.0, 0.36, 0.79, 1.22, 1.55, 2.04, 2.34], "energy_meV_per_cell": [0.0, 44.9, 190.4, 248.6, 250.7, 249.6, 247.9], "polar_shift_A": [1.35, 1.14, 0.78, 0.48, 0.35, 0.18, 0.0], "potential's_step_V": [0.5, 0.46, 0.33, 0.18, 0.13, 0.04, 0.0], "bonds_at_the_top_A": ["In: 1 S at 2.61, 1 S at 2.70, 2 S at 2.71, 1 S at 2.75, 1 S at 2.76", "Cu: 1 S at 2.31, 1 S at 2.32, 1 S at 2.34, 1 S at 3.25, 1 S at 3.33, 1 S at 3.48"], "largest_force_left_at_the_top_eV_per_A": 0.017}}, "r²SCAN+rVV10_structure_relaxed_from_a_polar_start": {"cell_A": [[5.482, -3.165, 0.0], [5.482, 3.165, 0.0], [0.0, 0.0, 18.0]], "fractional_positions": {"Cu": "0.3333 0.3333 0.5746", "In": "0.6667 0.6667 0.4883", "P": "0.0000 0.0000 0.5597; 0.0000 0.0000 0.4365", "S": "0.9853 0.3223 0.5917; 0.6919 0.3112 0.4077; 0.6924 0.9853 0.5917; 0.9969 0.6919 0.4077; 0.3223 0.6924 0.5917; 0.3112 0.9969 0.4077"}}, "run_times": ["r²SCAN+rVV10 relaxation in VASP, 3 runs (10 atoms): 843 to 1,212 s each on 32 vCPUs (AMD EPYC, Intel Xeon).", "r²SCAN+rVV10 relaxation in VASP, 7 runs (10 atoms): 433 to 3,106 s each on 16 vCPUs (AMD EPYC, Intel Xeon).", "r²SCAN+rVV10 single point and bands in VASP (10 atoms): 599 s on 32 vCPUs (AMD EPYC).", "r²SCAN+rVV10 elastic band in VASP, 5 runs (10 atoms): 1,900 to 2,852 s each on 32 vCPUs (AMD EPYC).", "r²SCAN relaxation in VASP, 6 runs (10 atoms): 382 to 1,834 s each on 16 vCPUs (AMD EPYC, Intel Xeon).", "r²SCAN single point and bands in VASP (10 atoms): 250 s on 32 vCPUs (Intel Xeon).", "r²SCAN relaxation in VASP, 2 runs (10 atoms): 633 to 750 s each on 32 vCPUs (AMD EPYC, Intel Xeon).", "r²SCAN elastic band in VASP, 4 runs (10 atoms): 573 to 2,137 s each on 32 vCPUs (AMD EPYC).", "PBEsol relaxation in VASP, 5 runs (10 atoms): 275 to 1,191 s each on 8 vCPUs (AMD EPYC, Intel Xeon).", "PBEsol single point and bands in VASP (10 atoms): 170 s on 16 vCPUs (AMD EPYC).", "PBEsol single point and bands with spin–orbit coupling in VASP (10 atoms): 674 s on 32 vCPUs (Intel Xeon).", "PBEsol relaxation in VASP, 2 runs (10 atoms): 620 to 835 s each on 16 vCPUs (AMD EPYC, Intel Xeon).", "PBEsol elastic band in VASP, 3 runs (10 atoms): 1,201 to 1,935 s each on 32 vCPUs (AMD EPYC, Intel Xeon).", "LDA relaxation in VASP, 5 runs (10 atoms): 258 to 1,482 s each on 8 vCPUs (AMD EPYC, Intel Xeon).", "LDA single point and bands in VASP (10 atoms): 170 s on 16 vCPUs (AMD EPYC).", "LDA relaxation in VASP, 2 runs (10 atoms): 526 to 666 s each on 16 vCPUs (AMD EPYC, Intel Xeon).", "LDA elastic band in VASP, 2 runs (10 atoms): 1,924 to 2,473 s each on 32 vCPUs (AMD EPYC).", "HSE06 single point in VASP, 4 runs (10 atoms): 301 to 580 s each on 32 vCPUs (AMD EPYC, Intel Xeon).", "r²SCAN+rVV10 single points with spin in VASP (10 atoms): 426 s on 32 vCPUs (AMD EPYC).", "r²SCAN+rVV10 single points with spin in VASP (10 atoms): 351 s on 16 vCPUs (Intel Xeon)."]}